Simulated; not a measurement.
{"property": "capture of carriers at a defect's level", "host": "rutile TiO₂", "formula": "TiO2", "space_group": "P4_2/mnm", "defect": "Pd on a site of Ti", "symbol": "Pd_Ti", "level": "(+2/+1)", "series": ["Capture at the levels of Pd_Ti in rutile TiO₂", "Capture at the (+2/+1) level of Pd_Ti in rutile TiO₂, alone and with a neighbouring defect", "Capture at the (+2/+1) level of defects on a site of Ti in rutile TiO₂", "Capture at the (+2/+1) level of Pd on a cation's site, in several hosts"], "method": "Every value is calculated by DFT, and not measured, in our plane-wave PAW DFT code. Each is under its method's name: the screened hybrid HSE06; DD-r²SCAN, which is r²SCAN with a share of 1/ε∞ = 0.143 of unscreened exact exchange; the middle-range hybrid HISS; or plain r²SCAN, whose gap is too narrow. The cell has 144 sites, on r²SCAN's lattice, with one mean-value k-point and smooth cutoffs centred on 510 eV (HSE06 and HISS) and 540 eV (DD-r²SCAN and r²SCAN). Each charge's start came from a search of many sites, shapes and spins in r²SCAN and HSE06. HSE06 relaxed those starts. To find two states that a downhill path joins, one charge's structure is then given the other charge and relaxed. Each method relaxed both states at those spins, and followed each along the line through the minima, with closed shells kept unpolarised. Lower electronic states were searched for at both minima's structures, and not at the other points. The points take a looser SCF tolerance than the default, which moved a test's energy by under 0.2 meV. Where the carrier leaves its orbital on the defect, the difference of the two curves is extended as a straight line. Levels have Kumagai and Oba's correction (Phys. Rev. B 89, 195205), and count from that method's own band edges. The ions beyond the cell are added, as a second vibration that a point charge displaces, to the relaxation energies, Huang–Rhys factors, light, barriers and cross-sections. Cross-sections follow Alkauskas, Yan and Van de Walle (Phys. Rev. B 90, 075202), on each method's anharmonic curves. All take HSE06's electron–phonon coupling with the bands within 26 meV of the edge, uncorrected for the cell's charge, and a point charge's Sommerfeld factor at HSE06's harmonic mean mass. That analysis is by our own code. There is no spin–orbit coupling, dispersion term, vibrational entropy or narrowing of the gap by vibrations.", "lab_check": {"result": "This kind missed most of the marks that were set before it was compared with measurements. Only its levels passed. The figures are HSE06's, mostly for Si, Ge and GaN, and no gate oxide or silicon nitride was checked.", "levels": "Passed in HSE06 and DD-r²SCAN, and missed in the other two. 55 of 57 were found, and missed by 0.13 eV on average (10% of the gap), and by up to 0.67. DD-r²SCAN's missed by 0.13, HISS's by 0.18 and r²SCAN's by 0.28. Differences within a host missed by 0.14 eV, which is 90% of their mean size, though those over 0.2 eV had the right sign in 93% of pairs. The only three in oxides (Ga₂O₃ and ZnO) were all about 0.4 eV too shallow (34 to 71% of their depth). HSE06's gaps of GaN and AlN are 8% too narrow, and the other hybrids' 5 to 16% too wide. Oxides' gaps may be further off.", "relaxation_energies": "Missed. 20 were too large by 0.17 eV on average (53% of the measured mean), as an offset and not a factor, and the other hybrids' were larger still. In GaN about 0.07 eV of that comes from how the measured ones are defined. Changes within a host were good to 28%, and those over 0.1 eV had the right sign in 96% of pairs. Ten phonon energies were 37% too low, largely as they leave out the ions beyond the cell.", "light": "Missed. All 16 energies were too low, by 0.45 eV on average (17%; DD-r²SCAN's missed by 12% and HISS's by 11%) and by up to 1.3 in ZnO, though changes over 0.2 eV within a host all had the right sign. Ten widths in GaN were within 11% on average, but their order was unreliable.", "cross_sections": "Missed badly. 30 of 44 got a value. The 16 that release under three times their relaxation energy were off by a median factor of 10, and by up to 10⁵. The other 14 were off by a median factor of about 6,000, and by up to 10¹⁰ or more, nearly all too low, as were all 7 at attractive centres.", "barriers": "Missed. The cross-sections' own had a value for only 11, which missed by 0.02 eV on average, or as much as their size. Of the 16 classical barriers on the curves, 8 were under 0.1 eV, and the rest were 0.12 to 2.3 eV. So a high barrier or a small cross-section here doesn't show that the real capture is slow."}, "known_error": "A random sample, of 69 levels of 25 defects, was repeated in HSE06 in a cell about twice as large, at one k-point. In gaps over 2 eV the levels moved by 0.3% of the gap on average, the relaxation energies by 1.5% of their mean and the barriers by 5% of theirs. In narrower gaps those were 1.3%, 7% and 27%, the last mostly in a few cases. Cross-sections typically moved under twofold, but at worst by over 10⁵ (in Ge). By the later, fuller set of those repeats, about one in nine distances between the minima, and one in seven Huang–Rhys factors, moved by 10% or more. Searching 26 crossings in all coordinates changed their barriers by about 20% of their mean, and lowered 5 by over 0.1 eV. In a small cell, VASP's HSE06 repeated 172 sums of the two relaxation energies to 0.3% of their mean in the wider gaps, and to 0.5% in the narrower. In one more it ended in another electronic state, and was 55% higher. A barrier that rests on an extended curve is rough. Searching 47 defects again, with three times the random moves, found a state that was over 0.1 eV lower at 5 of their 154 stable charges (3%), all in oxides.", "definitions": "Q is the mass-weighted distance along the straight line from the higher charge's minimum (x = 0) to the lower's (x = 1). A charge's relaxation energy is its energy at the other's structure above its own minimum. Its phonon energy is from the cell's curvature along Q about that minimum, and its Huang–Rhys factor counts the phonons in its relaxation. A barrier on the curves is the least classical energy at which the two states meet, with the carrier at its band's edge. Tunnelling or a crossing off the line can make a real activation energy far lower, and a repulsive centre's field adds to it. Marcus's is (released − λ)²/4λ, for the mean relaxation energy λ, where the two are within twofold. A capture is inverted if it releases more than the final charge's relaxation energy. Light's energies are vertical ones, between the level and that band's edge. They're given where they lie in the gap and both charges keep the carrier on the defect, and don't show that it glows. A width is at half height, for a Gaussian. It takes one vibration along the line for all those in the cell, and so is narrower than they would give wherever soft and stiff ones both take part. A cross-section is for direct capture by many phonons alone, into one final structure, and is the coefficient over √(3kT/m), with the density-of-states mass. It leaves out capture through excited or hydrogen-like states, other vibrations, Auger capture and light, so a real one can be far larger. The carrier is taken to be in its band, though many oxides trap holes by themselves. A host's atom between the sites, with an empty site beside it, has sometimes just swung aside by about 1 Å, with its bonds whole. A small v is a vacancy.", "notes_with_values_in_HSE06_unless_they_name_another_method": ["This host has a very soft polar vibration, so its values depend more than most on the cell and the lattice.", "In this host HSE06 traps a hole with no defect, about 0.23 eV from its band's edge, and an electron about 0.21 eV from its own. So a defect binds one only by as much as its level is deeper than that.", "Some of these results are doubtful; see the notes after them."], "band_gap_eV": {"HSE06": 3.42, "DD-r²SCAN": 3.47, "HISS": 4.16, "r²SCAN": 2.22}, "level_above_valence_band_eV": {"HSE06": 0.35, "DD-r²SCAN": 0.44, "HISS": 0.82}, "distance_between_the_minima_u½Å": {"HSE06": 4.04, "DD-r²SCAN": 3.21, "HISS": 2.73}, "longest_move_of_an_atom_Å": {"HSE06": 0.2, "DD-r²SCAN": 0.19, "HISS": 0.21}, "part_of_each_relaxation_energy_from_ions_beyond_the_cell_eV": 0.26, "states": [{"charge": 2, "net_spin_μB": 2, "structure_in_HSE06": "One Pd lies on a 6-fold site of Ti, with 6 O at 1.95 to 1.97 Å.", "relaxation_is_a_rough_one_from_an_extended_curve_in": "HSE06, DD-r²SCAN and HISS", "relaxation_energy_eV": {"HSE06": 0.98, "DD-r²SCAN": 0.93, "HISS": 1.24}, "phonon_energy_meV": {"HSE06": 22, "DD-r²SCAN": 25, "HISS": 34}, "Huang_Rhys_factor": {"HSE06": 36.0, "DD-r²SCAN": 29.0, "HISS": 31.0}}, {"charge": 1, "net_spin_μB": 1, "structure_in_HSE06": "One Pd lies on a 6-fold site of Ti, with 6 O at 1.94 to 1.98 Å.", "relaxation_energy_eV": {"HSE06": 1.03, "DD-r²SCAN": 1.01, "HISS": 1.17}, "phonon_energy_meV": {"HSE06": 23, "DD-r²SCAN": 27, "HISS": 35}, "Huang_Rhys_factor": {"HSE06": 37.0, "DD-r²SCAN": 30.0, "HISS": 29.0}}], "electron_capture": {"reaction": "Pd_Ti(+2) + e⁻ → Pd_Ti(+1)", "centre": "attractive", "energy_released_eV": {"HSE06": 3.07, "DD-r²SCAN": 3.04, "HISS": 3.34}, "barrier_rests_on_an_extended_curve_in": "HSE06 and DD-r²SCAN", "Marcus's_barrier_eV": {"HSE06": 1.06, "DD-r²SCAN": 1.1, "HISS": 0.95}, "emitted_light_eV": {"HSE06": 2.04, "DD-r²SCAN": 2.03, "HISS": 2.17}, "its_width_at_0_K_eV": {"HSE06": 0.45, "DD-r²SCAN": 0.47, "HISS": 0.52}, "doubts_on_the_cross_section": "The coupling along the line is very weak, as it is where symmetry forbids it, so other vibrations, or a band just past the edge, may carry the capture. An attractive centre often captures much faster through its hydrogen-like states.", "direct_multiphonon_cross_section_at_300_K_cm²": {"HSE06": "under 1e-24", "DD-r²SCAN": "under 1e-24", "HISS": "under 1e-24"}, "in_HSE06": {"coupling_eV_per_u½Å": 0.0003, "coupling_taken_at": "Pd_Ti(+2)", "Sommerfeld_factor_at_300_K": 1.3}}, "hole_capture": {"reaction": "Pd_Ti(+1) + h⁺ → Pd_Ti(+2)", "centre": "repulsive", "energy_released_eV": {"HSE06": 0.35, "DD-r²SCAN": 0.44, "HISS": 0.82}, "barrier_rests_on_an_extended_curve_in": "HSE06, DD-r²SCAN and HISS", "barrier_on_the_curves_eV": {"DD-r²SCAN": 0.07, "HISS": 0.04}, "Marcus's_barrier_eV": {"HSE06": 0.11, "DD-r²SCAN": 0.07, "HISS": 0.03}, "absorbed_light_that_frees_the_carrier_eV": {"HSE06": 1.38, "DD-r²SCAN": 1.44, "HISS": 1.99}, "direct_multiphonon_cross_section_at_300_K_cm²": {"HSE06": 3.8e-16, "DD-r²SCAN": 1.2e-15, "HISS": 2.8e-15}, "its_range_among_the_hybrids_in_decades": 0.9, "in_HSE06": {"coupling_eV_per_u½Å": 0.026, "coupling_taken_at": "Pd_Ti(+2)", "Sommerfeld_factor_at_300_K": 0.79, "coefficient_at_300_K_cm³_per_s": 2.8e-09, "cross_section_cm²": {"150 K": 6.9e-17, "450 K": 7.9e-16}, "its_activation_energy_near_300_K_eV": 0.05}}, "agreement_between_methods": {"the_level_lies": {"in the gap's lower half": "HSE06, DD-r²SCAN and HISS"}, "the_lower_barrier_on_the_curves_is": {"the hole's": "HSE06, DD-r²SCAN and HISS"}, "the_electron's_capture_is": {"inverted": "HSE06, DD-r²SCAN and HISS"}, "the_hole's_capture_is": {"not inverted": "HSE06, DD-r²SCAN and HISS"}, "range_of_λ_among_the_hybrids_as_percent_of_its_mean": 22}, "atoms_in_HSE06": {"orbital_that_takes_the_carrier": "By Löwdin's projections at x = 0.5 and one k-point, which can make like atoms differ, it has 63% on O2 (mostly p) and 7% on Pd1 (mostly d), and 4% on the half of the atoms that is furthest from the defect.", "bonds_and_near_distances_that_change_most_Å_from_+2_to_+1": ["O2–Ti1 2.142 → 1.933", "Ti2–O2 2.179 → 1.975", "Ti2–O8 1.819 → 1.972", "Ti4–O10 1.971 → 2.108", "O7–Ti1 1.811 → 1.944", "O9–Ti3 2.054 → 1.930"], "columns": "atom | place at x = 0, in Å from the defect's middle | move to x = 1, in Å | moments at x = 0 and 1, in μB | Bader charges likewise", "nearest_atoms": ["Pd1 | 0.00 0.00 0.00 | 0.00 0.00 -0.02 | 0.15 0.08 | 1.69 1.67", "O3 | -0.89 0.90 1.49 | -0.01 0.01 0.00 | -0.01 0.00 | -1.07 -1.08", "O4 | 0.90 -0.89 1.49 | 0.00 0.00 -0.01 | -0.01 0.00 | -1.07 -1.08", "O5 | -1.39 -1.39 0.00 | 0.01 -0.01 -0.03 | 0.01 0.00 | -1.09 -1.10", "O6 | 1.40 1.39 0.00 | 0.01 0.00 -0.02 | 0.01 0.00 | -1.09 -1.10", "Ti1 | 0.00 0.00 -3.21 | 0.12 -0.11 0.10 | -0.01 0.00 | 2.41 2.44", "Ti2 | 2.43 -2.44 -1.52 | -0.17 0.10 0.02 | 0.00 0.00 | 2.43 2.46", "O7 | -0.89 0.90 -4.50 | 0.02 -0.02 0.04 | 0.00 0.00 | -1.20 -1.22", "Ti3 | -2.24 6.87 -4.45 | -0.08 0.08 -0.01 | 0.00 0.00 | 2.46 2.46", "O8 | 3.72 -3.72 -1.50 | -0.03 0.03 -0.01 | 0.00 0.00 | -1.22 -1.23", "Ti4 | -2.35 2.26 -4.49 | 0.13 -0.05 0.06 | 0.00 0.00 | 2.46 2.46", "O9 | -3.71 8.30 -4.44 | 0.01 0.00 -0.02 | 0.00 0.00 | -1.22 -1.23", "O10 | -3.70 3.71 -4.45 | 0.00 0.01 0.00 | 0.00 0.00 | -1.22 -1.21"]}, "curves_in_HSE06": {"columns": "x | Q in u½Å | the cell's energy in eV above its own minimum, of Pd_Ti(+2) | of Pd_Ti(+1). Brackets mark a point that the curve leaves out, as one charge's electrons are changing their state there or before it, and a dash one that wasn't obtained.", "points": ["-1.36 | -5.49 | 2.642 | –", "-1.06 | -4.27 | 1.440 | –", "-0.74 | -3.01 | 0.640 | –", "-0.42 | -1.69 | 0.180 | (1.065)", "0.00 | 0.00 | 0.000 | 0.770", "0.25 | 1.01 | 0.052 | 0.448", "0.50 | 2.02 | 0.192 | 0.210", "0.75 | 3.03 | (0.366) | 0.056", "1.00 | 4.04 | (0.333) | 0.000", "1.40 | 5.66 | (0.513) | 0.186", "1.70 | 6.87 | (0.965) | 0.645", "1.99 | 8.02 | (1.756) | 1.444", "2.26 | 9.13 | (2.950) | 2.646"]}, "host_crystal": {"primitive_cell_Å": ["0.0000 0.0000 2.9532", "4.5962 0.0000 0.0000", "0.0000 4.5962 0.0000"], "supercell_matrix": [[3, 0, 2], [-3, 2, 0], [-3, 0, 2]], "nearest_image_Å": 12.8, "means_over_directions_in_r²SCAN": {"optical_permittivity": 7.0, "static_permittivity": 562.0, "mean_longitudinal_optical_phonon_meV": 95}, "masses_of_one_band_and_valley_in_HSE06": {"electron": {"density_of_states": 0.89, "harmonic_mean": 0.84}, "hole": {"density_of_states": 2.6, "harmonic_mean": 2.6}}}, "notes_on_the_results": {"notes_with_values_in_HSE06_unless_they_name_another_method": ["The search for starts, in HSE06 or r²SCAN, met a state a little under its own lowest Pd_Ti(+2), at this charge or another, in which the host had rearranged further or another defect had formed. That state wasn't taken as a start.", "The search for starts, in HSE06 or r²SCAN, met a state a little under its own lowest Pd_Ti(+1), at this charge or another, in which the host had rearranged further or another defect had formed. That state wasn't taken as a start.", "In r²SCAN a carrier spread over the cell on relaxing, so there are no values.", "With no defect, this host traps two holes in HSE06 as an O–O bond, and this level is little deeper than that, if at all. "]}, "run_times": ["HSE06 relaxation and search for lower electronic states in our DFT code, 3 runs (144 atoms): 28 to 45 s each on one H100.", "HSE06 in our DFT code: both charges' relaxations, the points of both curves, and the searches for lower electronic states (144 atoms): 193 s on one H100.", "HSE06 relaxation of the perfect supercell, and band edges in the primitive cell, in our DFT code (144 atoms): 18 s on one H200.", "HSE06 electron–phonon couplings with the band edges in our DFT code (144 atoms): 85 s on one H100.", "DD-r²SCAN in our DFT code: both charges' relaxations, the points of both curves, and the searches for lower electronic states (144 atoms): 225 s on one H100.", "DD-r²SCAN relaxation of the perfect supercell, and band edges in the primitive cell, in our DFT code (144 atoms): 30 s on one H200.", "HISS in our DFT code: both charges' relaxations, the points of both curves, and the searches for lower electronic states (144 atoms): 287 s on one H100.", "HISS relaxation of the perfect supercell, and band edges in the primitive cell, in our DFT code (144 atoms): 29 s on one H100.", "r²SCAN in our DFT code: both charges' relaxations, the points of both curves, and the searches for lower electronic states (144 atoms): 1,611 s on 32 vCPUs (AMD EPYC 9755).", "r²SCAN relaxation of the perfect supercell, and band edges in the primitive cell, in our DFT code (144 atoms): 14 s on 32 vCPUs (AMD EPYC)."]}